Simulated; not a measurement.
{"formula": "BeCr2O4", "space_group": "Pnma", "property": "magnetic ordering temperature, exchange couplings and magnons", "method": {"name": "r²SCAN+U (U = 1 eV on Cr) fit to collinear orders' energies, with a classical Monte Carlo", "program": "The DFT code and UppASD 6.0.2", "known_error": "On oxides and fluorides with a U it was mostly too low, and came within a quarter of the measured ordering temperature for 7 of 9 in our first test but only 1 of 11 in a second, where it gave 0.1 to 2 times the measured one, and it was far too high for a ferromagnetic iodide."}, "notes": ["These values belong to the calculated collinear order, which may well not be the real one, and another order would have others.", "The couplings are from the energies of collinear orders, with the relaxed crystal held. 24 runs were made, in cells of up to 56 atoms. The k-meshes have 20 to 40 points.", "The model leaves out anisotropy, which can hold a collinear order against a small gain.", "The Curie–Weiss temperature is much rougher than an ordering temperature, and can have the wrong sign where couplings compete.", "A coupling's neighbours are the number of such pairs that an atom of its first site has, on average.", "With the same couplings, quantum spins S would have mean-field and Curie–Weiss temperatures (S + 1)/S times as large as these classical ones.", "With a U the couplings and magnons may still be too strong. Classical spins order too low, which can hide that in the temperature.", "An element's sites are numbered as they come in the structure.", "The remaining notes are on the crystal's structure and ground state.", "In our tests on oxides, the gap in r²SCAN with a U missed measured ones by 0.5 eV on average, and was about as often too wide as too narrow.", "r²SCAN+U can choose the wrong magnetic order, or give one to a crystal that really has none."], "values": {"neel_temperature_K": null, "mean_field_temperature_K": null, "curie_weiss_temperature_K": -15, "model_keeps_the_order": false, "magnon_bandwidth_meV": null, "mean_spins_with_what_they_induce_μB": {"Cr1": 3.0, "Cr2": 3.0}, "chief_couplings": [{"pair": "Cr1–Cr1", "distance_Å": 2.83, "neighbours": 2, "spins": "opposed", "J_meV": -22.5}, {"pair": "Cr1–Cr1", "distance_Å": 5.41, "neighbours": 4, "spins": "opposed", "J_meV": -0.12}, {"pair": "Cr1–Cr2", "distance_Å": 3.0, "neighbours": 2, "spins": "half opposed", "J_meV": -0.7}, {"pair": "Cr1–Cr2", "distance_Å": 3.51, "neighbours": 2, "spins": "half opposed", "J_meV": 4.2}, {"pair": "Cr1–Cr2", "distance_Å": 3.52, "neighbours": 2, "spins": "half opposed", "J_meV": 3.3}, {"pair": "Cr1–Cr2", "distance_Å": 5.33, "neighbours": 2, "spins": "half opposed", "J_meV": -0.32}, {"pair": "Cr1–Cr2", "distance_Å": 5.33, "neighbours": 2, "spins": "half opposed", "J_meV": 0.31}, {"pair": "Cr2–Cr2", "distance_Å": 3.66, "neighbours": 4, "spins": "parallel", "J_meV": 2.8}, {"pair": "Cr2–Cr2", "distance_Å": 5.35, "neighbours": 2, "spins": "opposed", "J_meV": -0.27}]}, "structure": {"cell": {"a": 9.821, "b": 5.668, "c": 4.559}, "sites": [["Be", "4c", 0.0927, 0.25, 0.4303], ["Cr", "4a", 0, 0, 0], ["Cr", "4c", 0.2689, 0.25, 0.9968], ["O", "4c", 0.0928, 0.25, 0.7751], ["O", "4c", 0.4392, 0.25, 0.2278], ["O", "8d", 0.1631, 0.0231, 0.2593]], "relaxed_in": "r²SCAN+U (U = 1 eV on Cr)", "starting_structure": "a calculated one from the Materials Project"}, "measured": ["The measured magnetic order is antiferromagnetic, in a cycloid with a period of about 65 Å, at 2 K, by neutron diffraction, on a powder (Cein Mandujano et al., arXiv:2303.02806, 2023).", "The measured Néel temperature is about 26 K, by susceptibility and specific heat, on a polycrystal (Cein Mandujano et al., arXiv:2303.02806, 2023).", "A real order can be non-collinear, or repeat over a longer distance than any of the few arrangements that are calculated."], "ground_state": {"method": "r²SCAN+U", "program": "dft", "energy_above_hull_meV_per_atom": 0, "magnetic_order": "antiferromagnetic"}, "notes_on_the_results": {"notes": ["They are fitted to E = −Σ J e·e over pairs of unit vectors, so a positive J favours parallel spins. There are 16 couplings, out to 5.4 Å, which take in those of longer bonds. Of the couplings, 7 are too small to tell from none, and taken as none. The fit misses the energies by 0.13 meV per spin, where those energies span 36 meV per spin.", "All of one atom's couplings add up to: Cr1 +45.4, Cr2 +11.7 meV. In such a sum each counts as positive where it favours this order. In the model, parallel spins lie 16 meV per spin above this order, with the structure held.", "Cooled in UppASD, the model ends in a spiral or canted state, 0.59 meV per spin below this order. That gain is 3.9% of the cooled state's energy. In that state the Cr1–Cr2 pairs at 3.51 Å that are opposed in this order have a mean cosine of +0.17, and the Cr1–Cr2 pairs at 3.52 Å that are opposed in this order have a mean cosine of +0.17.", "In a classical Monte Carlo (UppASD) the cooled state orders at 29 K, against 176 K in mean field. Since that state isn't the collinear order that was calculated, neither of its temperatures is given as a value."]}, "run_times": {"this_property": ["r²SCAN+U single point, 22 runs (spin-polarised): from 8 s (28 atoms, 40 k-points) to 96 s (56 atoms, 24 k-points) on 16 vCPUs (AMD EPYC), summing to 10 min.", "r²SCAN+U single point, 2 runs (28 atoms, 40 k-points, spin-polarised): 15 s each on 4 vCPUs (AMD EPYC).", "UppASD, classical Heisenberg Monte Carlo temperature scan with the model's ground state (8 spins and 64 couplings per cell, supercells of some thousands of spins): 70 s on 16 vCPUs (AMD EPYC).", "Together these used 3.0 vCPU-hours."]}}